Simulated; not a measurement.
{"formula": "Rb2Pt2RhS4", "space_group": "Fmmm", "property": "relaxed structure and formation energy", "method": {"name": "r²SCAN+rVV10", "program": "our DFT code"}, "notes": ["A learned potential took the relaxation's first steps, and DFT finished it. No distortion of lower symmetry was looked for, except any that an order of spins or orbitals brings, so the crystal may be unstable against one.", "The values with spin–orbit coupling rest on a further run, with no atom moved and the spins started along c. All the others leave it out. In our tests on six compounds, our DFT code and VASP differed by 0.01 eV per atom on average in the coupling's effect on the formation energy.", "The hull is built from a list of measured and predicted phases of these elements, in the same method. Most of those were relaxed by a learned potential and then loosely by DFT, which in a few left the potential's cell as it was.", "In our tests the cohesive energies of 22 transition metals missed by 0.4 eV per atom on average, and a compound carries its elements' errors in proportion.", "The states at the Fermi level are averaged over about 0.1 eV.", "The formation energy is relative to bcc Rb, fcc Pt, fcc Rh and orthorhombic S₈.", "Our list of phases has no other structure of this formula, so none was compared.", "The magnetic orders were compared without spin–orbit coupling, which is strong on Rh, and can change which is lowest.", "r²SCAN+rVV10 can give a metal moments that are too large, or that the real one lacks, and can choose the wrong order."], "caution": "Some of these results are doubtful; see the notes after them.", "values": {"formation_energy_eV_per_atom": -0.807, "energy_above_hull_meV_per_atom": 52, "cohesive_energy_eV_per_atom": 4.37, "band_gap_eV": 0.0, "states_at_fermi_level_per_eV_per_atom": 0.13, "unenhanced_sommerfeld_coefficient_mJ_per_K2_per_mol_of_atoms": 0.3, "density_g_per_cm3": 6.06, "volume_Å3_per_atom": 24.14, "magnetic_order": "antiferromagnetic", "kind_of_order_is_decided_in_this_method": false, "net_moment_μB_per_formula_unit": 0.0, "formation_energy_with_spin_orbit_eV_per_atom": -0.795, "band_gap_with_spin_orbit_eV": 0.0, "states_at_fermi_level_with_spin_orbit_per_eV_per_atom": 0.13, "dimensions_of_bonding": 3, "is_polar": false, "nearest_neighbours_Å": {"Rh–S": 2.34, "Pt–S": 2.35, "Rb–S": 3.34}, "neighbours": {"Rb": "8 S (2 at 3.34, 2 at 3.49 and 4 at 3.73 Å) and 4 Pt at 3.67 Å", "Pt": "4 S at 2.35 Å and 2 Rh at 3.00 Å [PtS₄ square, angles 81 to 99°]", "Rh": "4 S at 2.34 Å and 4 Pt at 3.00 Å [RhS₄ square, angles 82 to 98°]", "S": "1 Rh at 2.34 Å, 2 Pt at 2.35 Å and 4 Rb (1 at 3.34, 1 at 3.49 and 2 at 3.73 Å)"}, "shortest_distances_of_other_pairs_Å": {"Pt–Pt": 3.23, "Rb–Rh": 3.85}, "lowest_mixture_of_other_formulas": [{"formula": "Rb2PtS2", "space_group": "Immm", "share_of_atoms": 0.556, "formation_energy_eV_per_atom": -1.105, "structure_is_from": "the Materials Project"}, {"formula": "PtS", "space_group": "P4_2/mmc", "share_of_atoms": 0.222, "formation_energy_eV_per_atom": -0.518, "structure_is_from": "the Materials Project"}, {"formula": "Rh17S15", "space_group": "Pm-3m", "share_of_atoms": 0.155, "formation_energy_eV_per_atom": -0.563, "structure_is_from": "the Materials Project"}, {"formula": "Rh3S4", "space_group": "C2/m", "share_of_atoms": 0.068, "formation_energy_eV_per_atom": -0.633, "structure_is_from": "the Materials Project"}], "energy_above_that_mixture_meV_per_atom": 52}, "structure": {"cell": {"a": 6.455, "b": 10.123, "c": 13.299}, "sites": [["Rb", "8i", 0, 0, 0.3415], ["Pt", "8e", 0.25, 0.25, 0], ["Rh", "4a", 0, 0, 0], ["S", "16m", 0, 0.175, 0.1152]], "relaxed_in": "r²SCAN+rVV10", "before_relaxation": {"source": "a calculated one from the Open Quantum Materials Database", "space_group": "Fmmm", "cell": {"a": 6.587, "b": 10.219, "c": 13.718}, "sites": [["Rb", "8i", 0, 0, 0.3437], ["Pt", "8e", 0.25, 0.25, 0], ["Rh", "4a", 0, 0, 0], ["S", "16m", 0, 0.1759, 0.1115]]}}, "notes_on_the_results": {"notes": ["Through its 4 S, Pt shares edges with 2 Pt and 2 Rh. Through its 4 S, Rh shares edges with 4 Pt. That count leaves out Rb.", "The magnetic order is undecided, since the lowest states are too close to rank with confidence.", "In its magnetic order, a distortion strains the crystal by up to 0.5% and shifts atoms by up to 0.08 Å, which is averaged out in the structure that is given.", "It has no gap, as the valence and conduction bands overlap, by at least 0.45 eV.", "With spin–orbit coupling it has no gap, as the valence and conduction bands overlap by at least 0.44 eV. Without it there is none, as they overlap by at least 0.45 eV. The two overlaps come from different k-points, so a change in them needn't all be the coupling's."], "on_the_method": {"known_error": "On compounds with a large volume per atom in our tests, it missed measured formation enthalpies by 0.06 eV per atom and volumes by 1.7% on average. Its competing phases and elements may have used any of our builds. Put on one zero, their energies agreed within 0.13 meV per atom in nine of ten, but about one magnetic run in fifty ended in another state."}}, "run_times": {"relaxation_and_ground_state": ["The learned potential PET-MAD, first guess at the structure, which DFT may not use (9 atoms): 17 s on 4 vCPUs (AMD EPYC).", "Our DFT code, r²SCAN+rVV10 single point, 2 runs (9 atoms): 8 s (45 k-points, spin-polarised) and 11 s (192 k-points, light settings) on 4 vCPUs.", "Our DFT code, r²SCAN+rVV10 single point, 12 runs (spin-polarised): from 7 s (9 atoms, 256 k-points, light settings) to 4.9 min (36 atoms, 192 k-points) on 16 vCPUs, summing to 10 min.", "Our DFT code, r²SCAN+rVV10 relaxation, 2 runs (spin-polarised): 28 s (9 atoms, 189 k-points, 6 steps) and 1.9 min (36 atoms, 60 k-points, 7 steps) on 16 vCPUs.", "Our DFT code, r²SCAN+rVV10 single point with band energies, 2 runs (36 atoms, 192 k-points, spin-polarised): 5.5 min (bands at 162 k-points) and 7.0 min (bands at 29 k-points) on 16 vCPUs.", "Our DFT code, r²SCAN+rVV10 single point with density of states (36 atoms, 30 k-points, 240-point k-mesh for the density of states, spin-polarised): 99 s on 16 vCPUs (Intel Xeon).", "Our DFT code, r²SCAN+rVV10+SOC single point with density of states (36 atoms, 30 k-points, 240-point k-mesh for the density of states): 9.2 min on 16 vCPUs (Intel Xeon).", "Our DFT code, r²SCAN+rVV10+SOC single point with band energies (36 atoms, 30 k-points, bands at 11 k-points): 3.3 min on 16 vCPUs (Intel Xeon).", "Together these used 11 vCPU-hours."]}}